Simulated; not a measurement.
{"formula": "Na4Cd3(CO3)4(OH)2", "space_group": "P2_1/c", "property": "refractive index and optical absorption", "method": {"name": "r²SCAN+rVV10 by independent particles, moved to HSE06's gap, without excitons, local fields, phonons or spin–orbit coupling", "program": "dft", "known_error": "In our tests on 54 crystals with direct gaps over 1.2 eV, it missed the refractive index measured below the gap by 3% on average, while Abbe numbers were about a quarter too high, and absorption near the edge was often only half the measured."}, "notes": ["The remaining notes are on the crystal's structure and ground state.", "The gap in r²SCAN+rVV10 is typically 20 to 30% too narrow, by our tests."], "structure": {"cell": {"a": 9.293, "b": 3.39, "c": 19.041, "beta": 99.18}, "sites": [["Na", "4e", 0.3544, 0.2479, 0.9503], ["Na", "4e", 0.4606, 0.0519, 0.1729], ["Cd", "2a", 0, 0, 0], ["Cd", "4e", 0.0837, 0.0551, 0.6806], ["H", "4e", 0.1187, 0.5278, 0.38], ["C", "4e", 0.2689, 0.5815, 0.8045], ["C", "4e", 0.2881, 0.6102, 0.0672], ["O", "4e", 0.0199, 0.0482, 0.8871], ["O", "4e", 0.1365, 0.5597, 0.7662], ["O", "4e", 0.1776, 0.5054, 0.0197], ["O", "4e", 0.2838, 0.7501, 0.8655], ["O", "4e", 0.2884, 0.5478, 0.1338], ["O", "4e", 0.3755, 0.0627, 0.2797], ["O", "4e", 0.3977, 0.7255, 0.5464]], "relaxed_in": "r²SCAN+rVV10", "starting_structure": "a calculated one from the Materials Project"}, "values": {"refractive_index_at_long_wavelengths": 1.65, "electronic_permittivity": 2.72, "refractive_index_at_589_nm": 1.67, "refractive_index_at_589_nm_by_polarisation": {"along b": 1.6, "nearly perpendicular to the bc plane": 1.69, "at 9° from c": 1.7}, "birefringence_at_long_wavelengths": 0.088, "birefringence_at_589_nm": 0.093, "abbe_number": 56, "onset_of_direct_absorption_at_1_per_μm_eV": 5.72, "onset_above_band_gap_eV": 0.91, "onset_of_direct_absorption_at_10_per_μm_eV": 6.64, "direct_absorption_at_589_nm_per_μm": 0, "efficiency_of_an_ideal_solar_cell_0.5_μm_thick_by_direct_absorption_percent": 0.0}, "ground_state": {"method": "r²SCAN+rVV10", "program": "dft", "energy_above_hull_meV_per_atom": 0, "magnetic_order": "none"}, "notes_on_the_results": {"notes": ["Every transition is moved up by 1.30 eV, which makes the least direct gap 4.93 eV, as in HSE06. The band gap in HSE06 is 4.81 eV, and without phonons nothing is absorbed between the two.", "The transition across r²SCAN+rVV10's least direct gap, at Γ, is forbidden or nearly so: its Kane energy 2|p|²/m is under 0.01 eV. The first transition at that point whose mean Kane energy is 1 eV or more lies 1.44 eV higher.", "Direct absorption that is under 1 per μm, but can still matter in a thick piece, begins at the least direct gap of 4.93 eV.", "Some polarisation reaches 1 per μm at 5.36 eV, and at 6.33 eV all of them do, a spread of 0.98 eV. The first polarisation lies nearly perpendicular to the ab plane and the last at 28° from a, 53° apart.", "Up to 12 eV, the mean ε₂, smoothed by 0.1 eV, has a peak of 4.2 at 9.1 eV.", "The onsets share the error of HSE06's gap. In our tests on crystals other than halides to which it gave 4 to 6 eV, HSE06 missed 14 measured band gaps by 0.4 eV on average, nearly always too narrow, and 28 edges of absorption by as much, either way."]}, "run_times": {"this_property": ["HSE06 single point with band energies (54 atoms, 10 k-points, bands at 6 k-points): 41 s on 16 vCPUs (AMD EPYC).", "r²SCAN+rVV10 single point with independent-particle optics (54 atoms, 30 k-points, 336 bands, k·p interpolation between the k-points): 72 s on 16 vCPUs (AMD EPYC).", "r²SCAN+rVV10 single point with independent-particle optics (54 atoms, 30 k-points, 1 k-point for the optics, 85 empty bands): 48 s on 16 vCPUs (AMD EPYC).", "Together these used 43 vCPU-minutes."]}}